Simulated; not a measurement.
{"material": "amorphous In₅₅Ga₄₅ oxide", "nominal_atomic_percent": {"Ga": 18.0, "In": 22.0, "O": 60.0}, "how_its_cells_were_made": "The learned potential PET-MAD-S 1.6 cooled 6 melts of about 100 atoms (starting temperature 3200 to 3600 K) at 70 to 220 K/ps, with its pressure corrected to DFT's, to 45% of their starting temperature, and then to 300 K in a few ps. VASP, in r²SCAN+rVV10 without spin, then relaxed each glass's atoms and volume at 0 K. Springs kept the hot anions from pairing. So fast a quench leaves more disorder than a real glass has, and the composition may really crystallise or unmix.", "cells": 6, "density": {"method": "The volume that VASP's r²SCAN+rVV10 gave after the learned potential's quench.", "known_error": "It was 4% from the measured density (root mean square) in 45 oxide glasses and dense films.", "g_per_cm3": 6.32}, "thermal_conductivity": {"method": "Calculated by the harmonic theory of Allen and Feldman, in r²SCAN+rVV10 without spin, by our plane-wave PAW DFT code. That relaxed each cell's atoms again at its volume, to 0.003 eV/Å, and found its force constants by perturbation theory, at 500 eV and Γ. They were interpolated to 4×4×4 wavevectors, with the long-ranged forces of the Born charges. A mode's diffusivity sums its couplings to the others by the heat flux, and we gave that sum's delta function a Gaussian's standard deviation of 1 meV, which is four spacings of the lower half of the modes. The modes have Bose–Einstein statistics, and the structure is frozen at every temperature. Anharmonicity, the long free paths of sound waves, any electrons' heat and a film's interfaces are left out.", "known_error": "It usually reads low, and it failed its check on films. For about 55 bulk oxide glasses at room temperature, it gave a median 0.8 of the measured value, and 0.65 to 1.1 for eight in ten. About a quarter of those were measured as diffusivities, which we multiplied by our own heat capacities. For 19 oxide and nitride films the median was 0.8 too, but that range was 0.5 to 1.6, and it predicted the changes between one laboratory's films no better than assuming none. In–Zn and In–Ga–Zn oxides read 0.45 to 0.75, and no oxide of Hf or Zr could be checked. Other temperatures are nearly unchecked, and the cold values can be much lower still, as Si₃N₄'s was at 100 K.", "numerical_tests": "In tests on three to fourteen oxide cells each, other k-points, a higher cutoff or HSE06 moved the value at 300 K by under 2%. Twice the atoms moved Al₂O₃'s by 2%, and SiO₂'s by −1 ± 8%. VASP's force constants, with our own sum, agreed within 3% in two cells.", "at_300_k_w_per_m_k": 0.824, "its_standard_error_over_the_cells": 0.01, "by_cell_at_300_k_w_per_m_k": {"1": 0.808, "2": 0.821, "3": 0.887, "4": 0.821, "5": 0.803, "6": 0.803}, "thermal_diffusivity_at_300_k_mm2_per_s": 0.321, "by_temperature_w_per_m_k": {"100 K": 0.458, "150 K": 0.606, "200 K": 0.706, "250 K": 0.776, "300 K": 0.824, "400 K": 0.882, "500 K": 0.914, "600 K": 0.932}}, "minimum_thermal_conductivity": {"method": "Cahill and Pohl's formula, for comparison, with the speeds of sound from Voigt's averages of VASP's r²SCAN+rVV10 elastic constants. For those a learned potential proposed how the ions follow a strain.", "known_error": "For about 75 oxides and nitrides, the value at 300 K was a median 1.0 times the measured one, and 0.7 to 1.6 for eight in ten. Such cells' Young's moduli average about a fifth under the measured ones, so the speeds are probably a tenth low.", "longitudinal_and_transverse_speeds_km_per_s": [5.22, 2.65], "at_300_k_w_per_m_k": 0.97, "at_high_temperature_w_per_m_k": 1.1}, "thermodynamics": {"method": "Our harmonic sums over the same r²SCAN+rVV10 modes of our DFT code, at constant volume.", "known_error": "They weren't checked against measurements. They leave out anharmonicity, expansion, the glass transition and the configurational entropy.", "heat_capacity_j_per_g_k": {"100 K": 0.178, "150 K": 0.26, "200 K": 0.324, "250 K": 0.372, "300 K": 0.406, "400 K": 0.449, "500 K": 0.474, "600 K": 0.488}, "vibrational_entropy_at_300_k_j_per_k_and_mole_of_atoms": 21.0, "zero_point_energy_mev_per_atom": 64.9}, "vibrations": {"method": "Our sums over the same harmonic r²SCAN+rVV10 modes and Allen–Feldman diffusivities of our DFT code, with the cells pooled. A participation ratio is 1 where all atoms share a mode's energy equally.", "known_error": "They weren't checked against measurements. In four cells of various glasses, VASP's wavenumbers agreed within about 5 cm⁻¹ (root mean square). So small a cell describes the lowest band poorly, and overstates a localised mode's participation ratio.", "columns": ["per cent of the modes", "their mean diffusivity in mm²/s", "per cent of the conductivity at 300 K", "their mean participation ratio at Γ", "per cent of the infrared intensity at Γ, by the Born charges of every cell"], "by_wavenumber_per_cm": {"0 to 50": [1.6, 0.923, 6.0, 0.2, 0.3], "50 to 100": [8.2, 0.484, 15.9, 0.27, 1.2], "100 to 150": [11.4, 0.424, 19.0, 0.33, 2.2], "150 to 200": [10.1, 0.387, 14.8, 0.38, 4.5], "200 to 250": [9.0, 0.318, 10.5, 0.39, 5.8], "250 to 300": [8.0, 0.239, 6.7, 0.38, 7.7], "300 to 350": [6.8, 0.21, 4.7, 0.33, 7.9], "350 to 400": [5.7, 0.211, 3.7, 0.26, 11.5], "400 to 450": [5.7, 0.246, 4.1, 0.25, 16.2], "450 to 500": [5.9, 0.262, 4.1, 0.25, 13.5], "500 to 550": [6.1, 0.25, 3.7, 0.26, 10.5], "550 to 600": [6.0, 0.22, 2.9, 0.24, 6.1], "600 to 650": [5.2, 0.181, 1.9, 0.21, 4.1], "650 to 700": [5.2, 0.141, 1.3, 0.16, 4.6], "700 to 750": [3.6, 0.098, 0.6, 0.1, 2.7], "750 to 800": [1.4, 0.025, 0.1, 0.03, 0.9], "800 to 850": [0.2, 0.017, 0.0, 0.02, 0.2], "850 to 900": [0.1, 0.006, 0.0, 0.01, 0.1]}}, "dielectric_response": {"method": "Perturbation theory in r²SCAN+rVV10 by our DFT code, on a shifted 2×2×2 mesh, with the ions' part from the harmonic modes at Γ. One soft mode can dominate that part in a cell, so these are medians over every cell.", "known_error": "These weren't themselves checked against measurements. In 356 oxide cells both constants were a median 2% above those of a method in VASP, whose static constant erred by about 25% against measured oxides. That one was 1.6 to 1.8 times too high for five of nine films with much La or Zr, and only 0.4 to 0.6 of the four highest measured constants, those of Nb₂O₅, SrTa₂O₆, LaLuO₃ and a bismuth borate.", "electronic_dielectric_constant": 4.16, "static_dielectric_constant": 15.2, "mean_born_charges_e": {"Ga": 2.99, "In": 3.28, "O": -2.1}}, "notes_on_the_results": {"remarks": ["1 of the 6 melts showed Bragg peaks at first, and ended amorphous only when cooled again, faster."]}, "run_times": ["r²SCAN+rVV10 relaxation, perturbation theory with a field and Allen–Feldman sums in our DFT code, 6 runs (100 atoms): 537 to 761 s each on 16 vCPUs (AMD EPYC, Intel Xeon)."]}